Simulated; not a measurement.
{"formula": "Ba2CaGa3Sn4", "space_group": "P-4m2", "property": "Mössbauer parameters", "of": {"nucleus": "119Sn"}, "method": {"name": "r²SCAN", "program": "dft", "known_error": "In our tests its isomer shifts missed 27 measured ones by 0.12 mm/s on average, and its splittings were typically a quarter off, and too large for tin(II)."}, "notes": ["The parameters are for atoms at rest. Velocities are for the γ ray of 23.87 keV. The splitting has the sign of eQVzz, for the excited level's tabulated quadrupole moment Q of −132 mb (Stone, IAEA, INDC(NDS)-0833, 2021). A site's number counts its element's sites in the structure's order.", "The isomer shift is against CaSnO₃ or SnO₂, from the density at the nucleus by a straight line that is fitted to the measured shifts of 27 sites. How well it ranks similar crystals hasn't been tested.", "Spin–orbit coupling is left out, which can move the gradients at and beside Sn. In our tests it moved some heavy elements' by next to nothing, and Bi's in Bi₂Se₃ by over half."], "structure": {"cell": {"a": 4.848, "c": 12.503}, "sites": [["Ba", "2g", 0, 0.5, 0.2658], ["Ca", "1a", 0, 0, 0], ["Ga", "1b", 0.5, 0.5, 0], ["Ga", "2g", 0, 0.5, 0.6252], ["Sn", "1c", 0.5, 0.5, 0.5], ["Sn", "1d", 0, 0, 0.5], ["Sn", "2g", 0, 0.5, 0.8482]], "relaxed_in": "r²SCAN", "starting_structure": "a calculated one from the Alexandria database"}, "values": {"sites": {"Sn1": {"isomer_shift_mm_per_s": 2.45, "quadrupole_splitting_mm_per_s": 1.0, "Vzz_1e21_V_per_m2": -12.1, "asymmetry": 0, "Vzz_axis": "along c"}, "Sn2": {"isomer_shift_mm_per_s": 2.42, "quadrupole_splitting_mm_per_s": 1.05, "Vzz_1e21_V_per_m2": -12.7, "asymmetry": 0, "Vzz_axis": "along c"}, "Sn3": {"isomer_shift_mm_per_s": 2.19, "quadrupole_splitting_mm_per_s": 2.41, "Vzz_1e21_V_per_m2": -29.0, "asymmetry": 0.13, "Vzz_axis": "at right angles to c"}}, "mean_isomer_shift_mm_per_s": 2.32}, "ground_state": {"method": "r²SCAN", "program": "dft", "energy_above_hull_meV_per_atom": 136, "magnetic_order": "none"}, "notes_on_the_results": {"notes": ["By Löwdin's projections, Sn1's valence shell holds 1.42 s and 2.44 p electrons, of which the p orbital along the axis of Vzz holds 0.92 electrons, and the two across it 0.76 each on average; Sn2's valence shell holds 1.41 s and 2.47 p electrons, of which the p orbital along the axis of Vzz holds 0.93 electrons, and the two across it 0.77 each on average; Sn3's valence shell holds 1.38 s and 2.91 p electrons, of which the p orbital along the axis of Vzz holds 1.23 electrons, and the two across it 0.84 each on average. These counts move charge from anions to cations, so they compare only between sites with like neighbours, and to about 0.03 electron. In our tests such counts followed large changes of a gradient, but not always those of about 10%. In a few test crystals an s electron was worth about +3.6 mm/s of shift, and a p electron −0.4."]}, "run_times": {"this_property": ["r²SCAN single point with electric field gradients, 2 runs (10 atoms): 28 s (845 k-points) and 29 s (1,352 k-points) on 16 vCPUs (Intel Xeon).", "r²SCAN single point (10 atoms, 300 k-points): 60 s on 4 vCPUs (Intel Xeon).", "Together these used 19 vCPU-minutes."]}}